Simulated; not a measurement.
{"formula": "PdSb2", "space_group": "Pnnm", "property": "relaxed structure and formation energy", "method": {"name": "r²SCAN", "program": "dft", "known_error": "On compounds other than oxides and halides in our tests, it missed measured formation enthalpies by 0.06 eV per atom and volumes by 1.6% on average. Its competing phases and elements may have used any of our builds. Put on one zero, their energies agreed within 0.13 meV per atom in nine of ten, but about one magnetic run in fifty ended in another state."}, "notes": ["A learned potential took the relaxation's first steps, and DFT finished it. No distortion of lower symmetry was looked for, except any that an order of spins or orbitals brings, so the crystal may be unstable against one.", "The values with spin–orbit coupling rest on a further run, with no atom moved. All the others leave it out.", "The hull is built from a list of measured and predicted phases of these elements, in the same method. Most of those were relaxed by a learned potential and then loosely by DFT, which in a few left the potential's cell as it was.", "In our tests the cohesive energies of 22 transition metals missed by 0.4 eV per atom on average, and a compound carries its elements' errors in proportion.", "The states at the Fermi level are averaged over about 0.1 eV.", "The formation energy is relative to fcc Pd (ferromagnetic in r²SCAN, unlike the real metal; the moments lower that metal by about 10 meV per Pd atom) and rhombohedral Sb."], "structure": {"cell": {"a": 5.33, "b": 6.577, "c": 4.095}, "sites": [["Pd", "2a", 0, 0, 0], ["Sb", "4g", 0.2128, 0.3665, 0]], "relaxed_in": "r²SCAN", "before_relaxation": {"source": "a calculated one from the Alexandria database", "space_group": "Pnnm", "cell": {"a": 5.351, "b": 6.634, "c": 4.128}, "sites": [["Pd", "2a", 0, 0, 0], ["Sb", "4g", 0.2139, 0.365, 0]]}}, "values": {"formation_energy_eV_per_atom": -0.345, "energy_above_hull_meV_per_atom": 0, "cohesive_energy_eV_per_atom": 3.41, "band_gap_eV": 0.0, "states_at_fermi_level_per_eV_per_atom": 0.42, "unenhanced_sommerfeld_coefficient_mJ_per_K2_per_mol_of_atoms": 0.98, "density_g_per_cm3": 8.1, "volume_Å3_per_atom": 23.93, "magnetic_order": "none", "formation_energy_with_spin_orbit_eV_per_atom": -0.342, "band_gap_with_spin_orbit_eV": 0.0, "states_at_fermi_level_with_spin_orbit_per_eV_per_atom": 0.4, "dimensions_of_bonding": 3, "is_polar": false, "nearest_neighbours_Å": {"Pd–Sb": 2.66}, "neighbours": {"Pd": "6 Sb (2 at 2.66 and 4 at 2.70 Å) [octahedron, angles 82 to 98°]", "Sb": "3 Pd (1 at 2.66 and 2 at 2.70 Å) and 1 Sb at 2.87 Å"}, "lowest_mixture_of_other_formulas": [{"formula": "PdSb3", "space_group": "Im-3", "share_of_atoms": 0.667, "formation_energy_eV_per_atom": -0.24, "structure_is_by_analogy": true}, {"formula": "PdSb", "space_group": "P6_3/mmc", "share_of_atoms": 0.333, "formation_energy_eV_per_atom": -0.429, "structure_is_from": "the Materials Project"}], "energy_above_that_mixture_meV_per_atom": -42}, "measured": ["Measured on PdSb2 (Pa-3): band gap 0 eV (a metal, no gap).", "Measured on PdSb2 (pyrite, Pa-3): density 8.625 g/cm³ (298 K).", "Measured on Sb2Pd (Pa-3): volume 22.45 Å³/atom (diffraction).", "Measured on Sb2Pd (Pa-3): volume 22.51 Å³/atom (diffraction)."], "notes_on_the_results": {"notes": ["Another structure of this formula, a measured one (COD 9012347) in space group Pa-3, lies 1 meV per atom above the crystal, which counts as a tie, and its volume is about 3% smaller.", "The relaxed crystal is itself among the listed phases, one built by analogy with a form of NiSb₂.", "No lower state came from starting with parallel spins."]}, "run_times": {"relaxation_and_ground_state": ["The learned potential PET-MAD, first guess at the structure, which DFT may not use (6 atoms): 10 s on 4 vCPUs (AMD EPYC).", "r²SCAN single point, 5 runs (6 atoms): from 7 s (240 k-points, light settings) to 16 s (630 k-points) on 4 vCPUs (AMD EPYC), summing to 55 s.", "r²SCAN relaxation (6 atoms, 240 k-points, 6 steps): 15 s on 4 vCPUs (AMD EPYC).", "r²SCAN relaxation (6 atoms, 630 k-points, 4 steps): 8 s on 16 vCPUs (AMD EPYC).", "r²SCAN single point with band energies (6 atoms, 320 k-points, bands at 270 k-points): 10 s on 16 vCPUs (AMD EPYC).", "r²SCAN single point with density of states (6 atoms, 180 k-points, 1,440-point k-mesh for the density of states): 14 s on 4 vCPUs (AMD EPYC).", "r²SCAN+SOC single point with density of states (6 atoms, 180 k-points, 1,440-point k-mesh for the density of states): 24 s on 16 vCPUs (AMD EPYC).", "Together these used 17 vCPU-minutes."]}}